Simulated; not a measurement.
{"formula": "DyY2In3Te6", "space_group": "C2/m", "property": "band gap", "method": {"name": "HSE06, without phonons or spin–orbit coupling", "program": "our DFT code", "known_error": "In our tests on six semiconductors with 4f electrons in the core, HSE06's gap was narrower than the measured one, mostly an edge of absorption, by 0.35 eV on average and by up to 0.6."}, "notes": ["Spin–orbit coupling, which is left out, may narrow or close this gap.", "In our tests on 257 tellurides, it took 0.2 eV off the gap in the median, and up to 0.6.", "HSE06's band edges were sought on its k-mesh, at points where the ground state's bands lie at or near their edges, and where its own levels pointed to a narrower gap. So a place that symmetry doesn't fix is usually taken from those bands, and is only rough.", "Real 4f levels can lie within the gap, and absorb light below it.", "Coordinates of k are in the reciprocal axes of the conventional cell.", "The remaining notes are on the crystal's structure and ground state.", "Dy is calculated as trivalent, with its 4f electrons held in the core, so their moment and levels are left out. Its PAW file is pslibrary's, regenerated with an added f projector that was set by agreement with VASP.", "The ground state's values with spin–orbit coupling are our DFT code's without it, plus the changes that VASP finds in r²SCAN, since our DFT code can't add it with our PAW files that hold 4f electrons in the core."], "caution": "The crystal's structure or ground state is in some doubt; see the notes after the results.", "structure": {"cell": {"a": 7.572, "b": 13.113, "c": 8.407, "beta": 107.45}, "sites": [["Dy", "2a", 0, 0, 0], ["Y", "4g", 0, 0.3334, 0], ["In", "2d", 0, 0.5, 0.5], ["In", "4h", 0, 0.1669, 0.5], ["Te", "4i", 0.2588, 0, 0.7786], ["Te", "8j", 0.24, 0.1663, 0.2213]], "relaxed_in": "r²SCAN+rVV10", "starting_structure": "a calculated one from the Alexandria database"}, "values": {"band_gap_eV": 0.21, "gap_type": "indirect", "valence_top_at": "zone-boundary point k = (0, 0, 0.5)", "conduction_bottom_at": "zone-boundary point k = (0.5, 0.5, −0.5)", "least_direct_gap_eV": 0.95, "least_direct_gap_at": "near k = (0, 0.1, 0.5)", "band_gap_with_spin_orbit_eV": null}, "ground_state": {"method": "r²SCAN+rVV10", "program": "our DFT code", "energy_above_hull_meV_per_atom": 19, "band_gap_eV": 0.0, "band_gap_with_spin_orbit_eV": 0.0, "magnetic_order_without_4f_moments": "none"}, "notes_on_the_results": {"notes": ["The gap with spin–orbit coupling isn't calculated, since our PAW files with 4f electrons in the core are only scalar-relativistic. The change that VASP finds in the ground state's gap can't stand in for it, since that gap is closed or may be inverted.", "The remaining notes are on the crystal's structure and ground state.", "The ground state's bands, in r²SCAN+rVV10, touch or overlap only slightly, and that functional can close a real gap."]}, "run_times": {"this_property": ["Our DFT code, HSE06 single point with band energies, 3 runs (12 atoms, 36 k-points): from 3.6 min (bands at 5 k-points) to 22 min (bands at 14 k-points) on 16 vCPUs (Intel Xeon), summing to 34 min."]}}